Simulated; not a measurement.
{"formula": "C2H3N3O5SZn2", "space_group": "Pnma", "property": "Bader charges", "method": {"name": "r²SCAN+rVV10, with Bader's analysis of the density", "program": "our DFT code", "known_error": "In our tests on over 100 crystals, our DFT code's and VASP's mean charges of an element differed by 0.01 e in the median, and by about 0.3 e at most, in perchlorates, where our DFT code's match a calculation with all the electrons."}, "notes": ["Sites are numbered by element in the order of the structure's list, and are given only where an element's atoms differ by 0.05 e or more.", "A Bader charge is not an oxidation state: in a salt it's usually smaller, and in an alloy it also counts how the atoms share the space.", "Our own script averages the atoms' charges, and gives any maximum of the density on a bond between two like atoms of a non-metal or metalloid to those atoms.", "The remaining notes are on the crystal's structure and ground state.", "The gap in r²SCAN+rVV10 is typically 20 to 30% too narrow, by our tests."], "values": {"mean_charges_e": {"Zn": 1.39, "C": 1.1, "O": -1.39, "N": -1.01, "H": 0.31, "S": 4.07}, "charges_of_unlike_sites_e": {"O1": -1.42, "O2": -1.27, "O3": -1.41, "O4": -1.42, "N1": -1.34, "N2": -0.85, "H1": 0.62, "H2": 0.16}, "mean_basin_volumes_Å3": {"Zn": 9.5, "C": 8.9, "O": 15.4, "N": 12.1, "H": 4.5, "S": 3.5}}, "structure": {"cell": {"a": 7.258, "b": 6.784, "c": 13.693}, "sites": [["Zn", "4a", 0, 0, 0], ["Zn", "4c", 0.1847, 0.25, 0.4129], ["C", "8d", 0.1296, 0.0935, 0.2123], ["O", "4c", 0.0263, 0.25, 0.6403], ["O", "4c", 0.3491, 0.25, 0.5275], ["O", "4c", 0.4377, 0.25, 0.0317], ["O", "8d", 0.2468, 0.5734, 0.4138], ["N", "4c", 0.1609, 0.25, 0.2708], ["N", "8d", 0.0824, 0.1492, 0.1237], ["H", "4c", 0.2619, 0.25, 0.5817], ["H", "8d", 0.1382, 0.5575, 0.2361], ["S", "4c", 0.3733, 0.25, 0.9287]], "relaxed_in": "r²SCAN+rVV10", "starting_structure": "a measured one from the Crystallography Open Database"}, "ground_state": {"method": "r²SCAN+rVV10", "program": "our DFT code", "energy_above_hull_meV_per_atom": 164, "magnetic_order": "none"}, "run_times": {"this_property": ["Our DFT code, r²SCAN+rVV10 single point with Bader charges (64 atoms, 64 k-points): 50 s on 16 vCPUs (AMD EPYC)."]}}